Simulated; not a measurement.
{"formula": "Ca5Zr3F22", "space_group": "P2_12_12", "property": "phonon spectrum", "method": {"name": "harmonic phonons by finite displacements in r²SCAN", "program": "The DFT code for the forces and phonopy 4.13 for the interpolation, with our own scripts for the force constants and sums", "known_error": "In our tests of r²SCAN on insulators without moments, the highest optical frequency at Γ, without any longitudinal shift, was typically 1.3% from the measured one (91 crystals) and the entropy at 298 K 1.2% (62), with nine in ten within about 6 and 4%, but one soft polar mode was 30% too low."}, "notes": ["The force constants are from frozen waves at 8 distinct wavevectors, on a superlattice that is at least 14 Å across.", "The LO–TO splitting is from Born charges and ε∞ found by perturbation theory with r²SCAN.", "The optical frequencies at Γ are without the shift of the longitudinal modes.", "The sums over the modes are given whether or not the crystal survives to each temperature, and leave out anharmonicity and thermal expansion.", "An instability between the calculated wavevectors could be missed, as could a weak one to a uniform strain.", "The Debye temperature is that of a Debye spectrum with the same mean frequency, and can lie far from the usual one, which rests on the sound waves.", "The dispersion's lines are in the reciprocal axes of the conventional cell, and run from Γ up to the wave that doubles the primitive cell. A point with * is interpolated, which is least sure for the lowest branches, and can make a real mode imaginary. At ζ = 0 the longitudinal modes have their shift for that direction. Only the lowest and the highest modes are listed, and … stands for the rest.", "Wavevectors q are in the reciprocal axes of the conventional cell.", "The remaining notes are on the crystal's structure and ground state.", "The gap of a halide in r²SCAN is typically 25 to 35% too narrow, by our tests."], "values": {"has_imaginary_modes": false, "highest_frequency_cm-1": 604, "optical_frequencies_at_gamma_cm-1": [59, 69, 70, 76, 77, 78, 87, 93, 94, 96, 102, 105, 106, 112, 112, 118, 121, 124, 125, 128, 132, 134, 136, 136, 138, 139, 141, 145, 148, 149, 149, 155, 156, 159, 160, 161, 163, 163, 166, 172, 175, 178, 178, 179, 180, 183, 185, 188, 189, 191, 192, 192, 193, 195, 196, 200, 200, 204, 206, 208, 209, 212, 212, 216, 218, 220, 225, 227, 228, 228, 230, 233, 235, 241, 242, 246, 247, 253, 254, 254, 255, 256, 259, 261, 267, 268, 270, 275, 276, 277, 278, 282, 285, 288, 289, 290, 291, 299, 301, 302, 304, 305, 309, 312, 313, 314, 315, 318, 318, 323, 324, 325, 329, 331, 333, 333, 335, 340, 344, 344, 347, 349, 351, 354, 354, 357, 359, 360, 362, 366, 367, 370, 372, 372, 375, 380, 382, 390, 393, 394, 396, 399, 401, 404, 409, 411, 412, 417, 418, 422, 423, 426, 426, 432, 434, 443, 444, 445, 449, 450, 454, 462, 470, 473, 477, 477, 479, 481, 498, 510, 533, 548, 562, 567, 571, 586, 589], "highest_longitudinal_frequency_at_gamma_cm-1": 604, "frequencies_at_zone_boundary_cm-1": {"q = (0, 0, 1/2)": [39, 47, 55, 57, 71, 71, 76, 78, 83, 86, 94, 96, 96, 99, 104, 105, 105, 110, 112, 119, 119, 122, 127, 128, 131, 132, 137, 138, 139, 143, 146, 150, 152, 155, 155, 156, 159, 160, 160, 164, 164, 168, 170, 171, 171, 175, 178, 180, 183, 185, 186, 187, 192, 194, 195, 197, 199, 200, 204, 205, 207, 210, 210, 211, 212, 214, 219, 221, 221, 224, 225, 230, 231, 234, 234, 235, 235, 239, 243, 246, 250, 252, 253, 255, 258, 261, 265, 268, 273, 275, 275, 276, 280, 282, 284, 284, 290, 291, 291, 291, 298, 304, 305, 305, 307, 310, 310, 312, 317, 318, 318, 319, 324, 326, 333, 335, 336, 337, 338, 339, 340, 340, 344, 344, 346, 351, 354, 355, 357, 358, 359, 361, 368, 370, 372, 373, 377, 378, 380, 380, 388, 392, 395, 396, 398, 407, 409, 410, 411, 413, 414, 422, 423, 423, 424, 428, 434, 434, 438, 443, 444, 454, 458, 462, 464, 468, 476, 480, 486, 496, 504, 504, 525, 544, 545, 564, 566, 569, 589, 603], "q = (0, 1/2, 0)": [49, 49, 64, 64, 68, 68, 76, 76, 87, 87, 92, 92, 95, 95, 104, 104, 108, 108, 112, 112, 127, 127, 130, 130, 134, 134, 137, 137, 139, 139, 145, 145, 150, 150, 153, 153, 157, 157, 160, 160, 167, 167, 170, 170, 175, 175, 178, 178, 187, 187, 191, 191, 191, 191, 194, 194, 197, 197, 203, 203, 205, 205, 212, 212, 216, 216, 221, 221, 222, 222, 227, 227, 232, 232, 238, 238, 240, 240, 240, 240, 245, 245, 257, 257, 263, 263, 270, 270, 271, 271, 277, 277, 280, 280, 284, 284, 291, 291, 294, 294, 302, 302, 307, 307, 307, 307, 311, 311, 316, 316, 322, 322, 323, 323, 327, 327, 332, 332, 335, 335, 341, 341, 344, 344, 354, 354, 357, 357, 358, 358, 360, 360, 368, 368, 372, 372, 378, 378, 381, 381, 391, 391, 395, 395, 402, 402, 409, 409, 414, 414, 418, 418, 422, 422, 425, 425, 433, 433, 441, 441, 448, 448, 460, 460, 469, 469, 479, 479, 487, 487, 503, 503, 541, 541, 559, 559, 574, 574, 586, 586], "q = (1/2, 0, 0)": [55, 55, 64, 64, 78, 78, 87, 87, 99, 99, 105, 105, 106, 106, 112, 112, 113, 113, 123, 123, 125, 125, 132, 132, 134, 134, 137, 137, 141, 141, 148, 148, 153, 153, 157, 157, 158, 158, 163, 163, 168, 168, 173, 173, 179, 179, 181, 181, 188, 188, 189, 189, 193, 193, 196, 196, 200, 200, 204, 204, 208, 208, 210, 210, 215, 215, 221, 221, 224, 224, 229, 229, 233, 233, 235, 235, 239, 239, 242, 242, 250, 250, 253, 253, 258, 258, 264, 264, 272, 272, 275, 275, 276, 276, 282, 282, 289, 289, 295, 295, 299, 299, 304, 304, 306, 306, 313, 313, 317, 317, 318, 318, 324, 324, 331, 331, 335, 335, 344, 344, 345, 345, 347, 347, 351, 351, 355, 355, 357, 357, 361, 361, 366, 366, 368, 368, 376, 376, 377, 377, 392, 392, 395, 395, 403, 403, 405, 405, 409, 409, 417, 417, 420, 420, 427, 427, 429, 429, 432, 432, 439, 439, 442, 442, 459, 459, 471, 471, 504, 504, 514, 514, 547, 547, 570, 570, 572, 572, 587, 587], "q = (1/2, 0, 1/2)": [56, 56, 66, 66, 80, 80, 85, 85, 98, 98, 100, 100, 105, 105, 108, 108, 116, 116, 119, 119, 128, 128, 132, 132, 134, 134, 139, 139, 141, 141, 145, 145, 150, 150, 155, 155, 159, 159, 160, 160, 169, 169, 177, 177, 179, 179, 185, 185, 188, 188, 192, 192, 194, 194, 197, 197, 201, 201, 203, 203, 211, 211, 212, 212, 216, 216, 218, 218, 222, 222, 232, 232, 234, 234, 236, 236, 239, 239, 244, 244, 245, 245, 252, 252, 259, 259, 263, 263, 267, 267, 274, 274, 277, 277, 284, 284, 292, 292, 297, 297, 298, 298, 302, 302, 307, 307, 314, 314, 317, 317, 322, 322, 326, 326, 326, 326, 336, 336, 339, 339, 339, 339, 347, 347, 352, 352, 355, 355, 359, 359, 362, 362, 368, 368, 370, 370, 376, 376, 379, 379, 391, 391, 394, 394, 399, 399, 410, 410, 411, 411, 419, 419, 422, 422, 424, 424, 426, 426, 434, 434, 436, 436, 447, 447, 457, 457, 465, 465, 499, 499, 533, 533, 538, 538, 562, 562, 573, 573, 588, 588], "q = (0, 1/2, 1/2)": [56, 56, 60, 60, 64, 64, 67, 67, 82, 82, 86, 86, 98, 98, 105, 105, 109, 109, 118, 118, 128, 128, 130, 130, 139, 139, 141, 141, 143, 143, 149, 149, 150, 150, 153, 153, 162, 162, 164, 164, 167, 167, 170, 170, 173, 173, 178, 178, 178, 178, 189, 189, 190, 190, 194, 194, 198, 198, 202, 202, 204, 204, 206, 206, 213, 213, 214, 214, 223, 223, 227, 227, 231, 231, 237, 237, 241, 241, 244, 244, 250, 250, 259, 259, 263, 263, 267, 267, 272, 272, 282, 282, 282, 282, 284, 284, 288, 288, 292, 292, 299, 299, 303, 303, 311, 311, 313, 313, 318, 318, 322, 322, 324, 324, 331, 331, 332, 332, 336, 336, 339, 339, 343, 343, 345, 345, 353, 353, 358, 358, 363, 363, 368, 368, 372, 372, 380, 380, 382, 382, 391, 391, 398, 398, 400, 400, 410, 410, 414, 414, 418, 418, 421, 421, 428, 428, 430, 430, 447, 447, 450, 450, 457, 457, 467, 467, 475, 475, 481, 481, 518, 518, 533, 533, 555, 555, 571, 571, 589, 589], "q = (1/2, 1/2, 0)": [57, 57, 79, 79, 80, 80, 88, 88, 90, 90, 106, 106, 107, 107, 114, 114, 116, 116, 118, 118, 125, 125, 128, 128, 129, 129, 141, 141, 142, 142, 146, 146, 148, 148, 156, 156, 157, 157, 164, 164, 168, 168, 173, 173, 173, 173, 182, 182, 186, 186, 191, 191, 194, 194, 199, 199, 204, 204, 207, 207, 208, 208, 214, 214, 214, 214, 220, 220, 222, 222, 230, 230, 231, 231, 236, 236, 241, 241, 248, 248, 250, 250, 251, 251, 259, 259, 261, 261, 271, 271, 278, 278, 281, 281, 285, 285, 287, 287, 296, 296, 296, 296, 302, 302, 307, 307, 311, 311, 315, 315, 320, 320, 327, 327, 328, 328, 333, 333, 335, 335, 345, 345, 348, 348, 352, 352, 354, 354, 359, 359, 362, 362, 370, 370, 370, 370, 375, 375, 376, 376, 392, 392, 400, 400, 403, 403, 407, 407, 411, 411, 413, 413, 420, 420, 424, 424, 430, 430, 434, 434, 439, 439, 450, 450, 452, 452, 464, 464, 500, 500, 520, 520, 553, 553, 560, 560, 574, 574, 588, 588], "q = (1/2, 1/2, 1/2)": [65, 65, 72, 72, 79, 79, 87, 87, 91, 91, 103, 103, 104, 104, 114, 114, 114, 114, 119, 119, 125, 125, 133, 133, 135, 135, 137, 137, 144, 144, 145, 145, 148, 148, 153, 153, 161, 161, 166, 166, 167, 167, 170, 170, 172, 172, 182, 182, 185, 185, 191, 191, 195, 195, 198, 198, 204, 204, 205, 205, 209, 209, 209, 209, 216, 216, 218, 218, 224, 224, 231, 231, 235, 235, 239, 239, 243, 243, 246, 246, 249, 249, 250, 250, 262, 262, 263, 263, 268, 268, 277, 277, 277, 277, 285, 285, 288, 288, 297, 297, 297, 297, 304, 304, 308, 308, 311, 311, 313, 313, 319, 319, 325, 325, 327, 327, 336, 336, 337, 337, 343, 343, 345, 345, 353, 353, 353, 353, 360, 360, 360, 360, 365, 365, 365, 365, 378, 378, 380, 380, 395, 395, 400, 400, 401, 401, 408, 408, 412, 412, 418, 418, 422, 422, 427, 427, 428, 428, 431, 431, 441, 441, 450, 450, 454, 454, 459, 459, 495, 495, 523, 523, 552, 552, 556, 556, 572, 572, 589, 589]}, "dispersion_cm-1": {"(ζ, 0, 0)": {"ζ = 0": [0, 0, 0, 60, 70, 74, 77, 78, 84, 87, 93, 95, 96, 102, 105, 106, 112, "…", 567, 570, 584, 587, 589], "ζ = 1/4*": [32, 36, 58, 67, 70, 72, 88, 88, 93, 94, 95, 99, 100, 106, 106, 108, "…", 569, 571, 579, 586, 589], "ζ = 1/2": [55, 55, 64, 64, 78, 78, 87, 87, 99, 99, 105, 105, 106, 106, 112, 112, 113, 113, 123, 123, 125, 125, 132, 132, 134, 134, 137, 137, 141, 141, "…", 514, 514, 547, 547, 570, 570, 572, 572, 587, 587]}, "(0, ζ, 0)": {"ζ = 0": [0, 0, 0, 59, 69, 71, 77, 77, 78, 87, 93, 95, 96, 102, 105, 106, 112, "…", 567, 571, 579, 587, 589], "ζ = 1/4*": [26, 34, 48, 64, 66, 70, 72, 82, 85, 89, 91, 91, 97, 97, 99, 100, "…", 564, 572, 577, 586, 588], "ζ = 1/2": [49, 49, 64, 64, 68, 68, 76, 76, 87, 87, 92, 92, 95, 95, 104, 104, 108, 108, 112, 112, 127, 127, 130, 130, 134, 134, 137, 137, 139, 139, "…", 503, 503, 541, 541, 559, 559, 574, 574, 586, 586]}, "(0, 0, ζ)": {"ζ = 0": [0, 0, 0, 59, 69, 70, 77, 77, 78, 87, 93, 96, 96, 105, 105, 106, 112, "…", 562, 570, 571, 589, 604], "ζ = 1/4*": [23, 33, 43, 55, 62, 73, 75, 79, 86, 87, 91, 97, 97, 102, 102, "…", 563, 569, 570, 589, 604], "ζ = 1/2": [39, 47, 55, 57, 71, 71, 76, 78, 83, 86, 94, 96, 96, 99, 104, 105, "…", 564, 566, 569, 589, 603]}}, "density_of_states": {"bin_width_cm-1": 40, "percent_of_modes": [0, 3, 7, 10, 11, 11, 9, 10, 11, 8, 9, 4, 2, 2, 3, 0]}, "mean_frequency_cm-1": 280, "mean_frequency_by_element_cm-1": {"Ca": 210, "Zr": 254, "F": 300}, "debye_temperature_of_the_mean_frequency_K": 537, "widest_gap_cm-1": 0, "zero_point_energy_meV_per_atom": 52.1, "vibrational_free_energy_meV_per_atom": {"50 K": 52, "100 K": 50, "200 K": 40, "298 K": 20, "600 K": -78, "1000 K": -265}, "vibrational_entropy_J_per_K_mol_atoms": {"50 K": 1.3, "100 K": 5.4, "200 K": 14.9, "298 K": 22.7, "600 K": 38.6, "1000 K": 51.0}, "isochoric_heat_capacity_J_per_K_mol_atoms": {"50 K": 3.1, "100 K": 9.5, "200 K": 17.7, "298 K": 21.1, "600 K": 23.9, "1000 K": 24.5}, "isochoric_specific_heat_at_298_K_J_per_g_K": 0.709, "mean_on_site_force_constant_N_per_m": {"Ca": 123, "Zr": 452, "F": 119}, "rms_displacement_along_one_axis_at_298_K_Å": {"Ca": 0.091, "Zr": 0.067, "F": 0.107}, "rms_displacement_along_one_axis_at_0_K_Å": {"Ca": 0.05, "Zr": 0.033, "F": 0.062}, "rms_displacement_by_axis_at_298_K_Å": {"Ca": {"a": 0.091, "b": 0.087, "c": 0.096}, "Zr": {"a": 0.064, "b": 0.068, "c": 0.07}, "F": {"a": 0.102, "b": 0.108, "c": 0.111}}}, "structure": {"cell": {"a": 7.387, "b": 9.993, "c": 9.893}, "sites": [["Ca", "2a", 0, 0, 0.0183], ["Ca", "2a", 0, 0, 0.4621], ["Ca", "2b", 0, 0.5, 0.9409], ["Ca", "4c", 0.2366, 0.2885, 0.2475], ["Zr", "2b", 0, 0.5, 0.5392], ["Zr", "4c", 0.2475, 0.2123, 0.7772], ["F", "4c", 0.0037, 0.1971, 0.8788], ["F", "4c", 0.0167, 0.6552, 0.1204], ["F", "4c", 0.0574, 0.8506, 0.2904], ["F", "4c", 0.0647, 0.1528, 0.6291], ["F", "4c", 0.0818, 0.6165, 0.3709], ["F", "4c", 0.0887, 0.3905, 0.7139], ["F", "4c", 0.2166, 0.0093, 0.8296], ["F", "4c", 0.2215, 0.6111, 0.605], ["F", "4c", 0.2254, 0.3939, 0.4684], ["F", "4c", 0.2385, 0.1127, 0.1053], ["F", "4c", 0.2409, 0.8515, 0.0671]], "relaxed_in": "r²SCAN", "starting_structure": "a measured one from the Crystallography Open Database"}, "ground_state": {"method": "r²SCAN", "program": "dft", "energy_above_hull_meV_per_atom": 0, "magnetic_order": "none"}, "notes_on_the_results": {"notes": ["The zone's boundary is listed only where a wave doubles the cell. The softest mode there has 46% of its kinetic energy on F, 38% on Ca and 16% on Zr, and moves the atoms mostly along a. Ca moves furthest.", "The spectrum has no gap wider than 6 cm⁻¹."]}, "run_times": {"this_property": ["r²SCAN single point (60 atoms, 16 k-points): 80 s on 4 vCPUs (Intel Xeon).", "r²SCAN single point, 411 runs: from 13 s (60 atoms, 16 k-points) to 2.0 min (120 atoms, 8 k-points) on 16 vCPUs, summing to 5.2 h.", "r²SCAN DFPT permittivity and Born charges with their ground state (60 atoms, 3×3×3 k-mesh, further k-points of its own for the field's response): 45 s on 16 vCPUs (Intel Xeon).", "phonopy, phonon spectrum and thermal properties from given force constants (60 atoms): 12 s on 4 vCPUs (AMD EPYC).", "phonopy, phonon density of states from given force constants (60 atoms): 4 s on 4 vCPUs (AMD EPYC).", "phonopy, phonon dispersion from given force constants (60 atoms): 2 s on 4 vCPUs (AMD EPYC).", "Together these used 83 vCPU-hours."]}}